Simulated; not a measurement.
{"formula": "PdF3", "space_group": "P321", "property": "orbital make-up of the electronic states", "method": {"name": "r²SCAN, with Löwdin's projections of the states", "program": "our DFT code", "known_error": "In our tests on 61 crystals, our DFT code and VASP agreed within 0.05 eV on a centre and 1 point on a share nine times in ten, but another choice of orbitals often changes a share by 10 to 60% of itself, and typically moves a centre by 0.1 eV, or by 0.3 for an early metal's d and 0.7 for a metal's p."}, "notes": ["Our DFT code projects the states on free atoms' orbitals, made orthogonal by Löwdin's method, and our own script averages over energy, so counts and shares are approximate.", "A shell's centre is the mean energy of the middle 80% of its filled states, over all its element's atoms, and its marks are the means around their 10% and 90% points. Its count includes its share of the bonds, so a formally empty shell has one too.", "What a shell has below the lowest energy that is counted, as in the 2s bands of N, O and F, is left out, so its count can be short.", "Energies are from the Fermi level, and states are counted down to −12 eV. A shell may have gaps between its marks, so its centre is a mean and needn't be a level. Weight in a distant band can pull a mark far out, and the centre too.", "Densities of states are of both spins, and are converged to about 5%, except beside narrow peaks and in dips. Those at the Fermi level are averaged over about 0.1 eV, so beside a steep edge they take in its tail.", "The rest of the states lies in shells that aren't named, such as most elements' outer s, or in no orbital, as between the atoms. Most metals' empty p shells aren't projected on, so their neighbours' counts and shares take in part of that weight.", "The remaining notes are on the crystal's structure and ground state.", "A real form can lie above another if it is made at high pressure or temperature. DFT can also misrank two forms, as r²SCAN puts rutile above anatase, and hcp Co above bcc.", "Without a U, r²SCAN can turn an insulating oxide or halide with moments into a metal.", "r²SCAN can give a metal moments that are too large, or that the real one lacks, and can choose the wrong order."], "caution": "The crystal's structure or ground state is in some doubt; see the notes after the results.", "structure": {"cell": {"a": 5.213, "c": 7.256}, "sites": [["Pd", "1a", 0, 0, 0], ["Pd", "2d", "1/3", "2/3", 0.3424], ["F", "3f", 0.6252, 0, 0.5], ["F", "6g", 0.0641, 0.3406, 0.1847]], "relaxed_in": "r²SCAN", "starting_structure": "a calculated one from the Materials Project"}, "values": {"filled_shells": {"Pd 4d": {"electrons_per_atom": 7.9, "centre_eV": -3.37, "lower_mark_eV": -6.9, "upper_mark_eV": -1.1}, "F 2p": {"electrons_per_atom": 5.5, "centre_eV": -4.41, "lower_mark_eV": -6.8, "upper_mark_eV": -2.0}}, "states_at_the_fermi_level_per_eV_per_atom": 0.23, "mean_states_per_eV_per_atom_in_ranges_from_the_fermi_level": {"−1.5 to 0 eV": 0.42, "−0.3 to 0 eV": 0.25, "0 to 0.3 eV": 0.26, "0 to 1.5 eV": 0.33}, "shares_at_the_fermi_level_percent": {"Pd 4d": 61, "F 2p": 33, "the rest": 6}, "states_at_the_fermi_level_per_eV_per_atom_of_its_element": {"Pd 4d": 0.57, "F 2p": 0.1}}, "ground_state": {"method": "r²SCAN", "program": "our DFT code", "energy_above_hull_meV_per_atom": 69, "magnetic_order": "ferrimagnetic"}, "notes_on_the_results": {"notes": ["Within 1.5 eV of the Fermi level the density of states, per eV and atom and averaged over about 0.1 eV, is highest (0.92) at −1.40 eV. It stays above half of that from −2.48 to −0.88 eV, which reaches beyond those 1.5 eV. Unaveraged, it is under 0.002, as in a gap or a very light band, from about −0.83 to −0.38 eV.", "The remaining notes are on the crystal's structure and ground state.", "The crystal lies 69 meV per atom above another structure of this formula, one from our own calculations in space group R-3.", "The Pd ions lie on a symmetry axis and, by a rough count from the net moment, may have their d level partly filled. Uniform strains that split it led to no clearly lower state, but no run started from a Jahn–Teller distortion that alternates from ion to ion. So r²SCAN could have missed a gap that needs such a distortion, or an order of the orbitals or charges."]}, "run_times": {"this_property": ["Our DFT code, r²SCAN single point with density of states (12 atoms, 320 k-points, 2,025-point k-mesh for the density of states, spin-polarised): 75 s on 16 vCPUs (AMD EPYC)."]}}